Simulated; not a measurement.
{"formula": "Ni2Zn3Si", "space_group": "Fd-3m", "property": "phonon spectrum", "method": {"name": "harmonic phonons by finite displacements in r²SCAN", "program": "The DFT code for the forces and phonopy 4.13 for the interpolation, with our own scripts for the force constants and sums", "known_error": "In our tests on crystals that r²SCAN makes metals without moments, the entropy at 298 K was typically 2% from the measured one and at worst 13% too low (13 crystals), the highest optical frequency at Γ, without any longitudinal shift, typically 4% and at worst 14% (14), and the zone's boundary wasn't tested."}, "notes": ["The force constants are from frozen waves at 3 distinct wavevectors, on a superlattice that is at least 14 Å across.", "The electrons are smeared by 0.15 eV, which weakens any anomaly that comes from the Fermi surface.", "The sums over the modes are given whether or not the crystal survives to each temperature, and leave out anharmonicity, thermal expansion and the electrons' part.", "The k-points can move a metal's low modes far: in our tests a denser mesh raised one by half in one metal, and made a large imaginary one real in another.", "An instability that the Fermi surface causes between the calculated wavevectors could be missed, as could a weak one to a uniform strain.", "The Debye temperature is that of a Debye spectrum with the same mean frequency, and can lie far from the usual one, which rests on the sound waves.", "The dispersion's lines are in the reciprocal axes of the conventional cell, and run from Γ up to the wave that doubles the primitive cell. A point with * is interpolated, which is least sure for the lowest branches, and can make a real mode imaginary."], "values": {"has_imaginary_modes": false, "highest_frequency_cm-1": 456, "optical_frequencies_at_gamma_cm-1": [82, 82, 82, 96, 96, 96, 101, 101, 102, 102, 115, 115, 115, 115, 115, 115, 127, 127, 127, 129, 129, 129, 131, 131, 131, 146, 146, 146, 152, 152, 152, 155, 157, 182, 182, 182, 186, 186, 186, 188, 188, 203, 203, 218, 218, 218, 244, 244, 244, 248, 248, 248, 252, 252, 252, 257, 273, 310, 310, 310, 310, 310, 310, 316, 316, 428, 428, 428, 456], "frequencies_at_zone_boundary_cm-1": {"X": [66, 66, 77, 77, 91, 91, 94, 94, 95, 95, 97, 97, 103, 103, 107, 107, 108, 108, 122, 122, 123, 123, 133, 133, 134, 134, 140, 140, 148, 148, 150, 150, 157, 157, 162, 162, 164, 164, 167, 167, 176, 176, 193, 193, 203, 203, 206, 206, 213, 213, 225, 225, 227, 227, 252, 252, 265, 265, 279, 279, 308, 308, 310, 310, 315, 315, 316, 316, 427, 427, 439, 439], "L": [68, 68, 73, 73, 82, 88, 92, 92, 95, 95, 102, 102, 104, 104, 114, 114, 115, 116, 116, 118, 118, 125, 129, 129, 135, 135, 135, 141, 143, 143, 143, 149, 157, 158, 158, 161, 164, 164, 176, 177, 179, 179, 182, 187, 187, 204, 204, 213, 213, 220, 227, 236, 236, 246, 246, 246, 259, 259, 270, 283, 304, 304, 311, 311, 311, 315, 317, 317, 427, 427, 434, 449]}, "dispersion_cm-1": {"(ζ, 0, 0)": {"ζ = 0": [0, 0, 0, 82, 82, 82, 96, 96, 96, 101, 101, 102, 102, 115, 115, 115, 115, 115, 115, 127, 127, 127, 129, 129, 129, 131, 131, 131, 146, 146, 146, 152, 152, 152, 155, 157, 182, 182, 182, 186, 186, 186, 188, 188, 203, 203, 218, 218, 218, 244, 244, 244, 248, 248, 248, 252, 252, 252, 257, 273, 310, 310, 310, 310, 310, 310, 315, 315, 428, 428, 428, 456], "ζ = 1/2*": [45, 45, 78, 78, 78, 85, 93, 93, 98, 98, 100, 102, 104, 104, 110, 112, 114, 114, 116, 121, 126, 126, 129, 131, 131, 136, 136, 137, 140, 140, 145, 147, 155, 155, 155, 156, 175, 175, 177, 177, 180, 188, 188, 194, 200, 207, 214, 214, 217, 222, 230, 230, 235, 238, 251, 251, 261, 261, 271, 278, 309, 309, 310, 310, 312, 312, 316, 316, 428, 428, 431, 451], "ζ = 1": [66, 66, 77, 77, 91, 91, 94, 94, 95, 95, 97, 97, 103, 103, 107, 107, 108, 108, 122, 122, 123, 123, 133, 133, 134, 134, 140, 140, 148, 148, 150, 150, 157, 157, 162, 162, 164, 164, 167, 167, 176, 176, 193, 193, 203, 203, 206, 206, 213, 213, 225, 225, 227, 227, 252, 252, 265, 265, 279, 279, 308, 308, 310, 310, 315, 315, 316, 316, 427, 427, 439, 439]}, "(ζ, ζ, 0)": {"ζ = 0": [0, 0, 0, 82, 82, 82, 96, 96, 96, 101, 101, 102, 102, 115, 115, 115, 115, 115, 115, 127, 127, 127, 129, 129, 129, 131, 131, 131, 146, 146, 146, 152, 152, 152, 155, 157, 182, 182, 182, 186, 186, 186, 188, 188, 203, 203, 218, 218, 218, 244, 244, 244, 248, 248, 248, 252, 252, 252, 257, 273, 310, 310, 310, 310, 310, 310, 315, 315, 428, 428, 428, 456], "ζ = 1/2*": [59, 62, 77, 78, 83, 88, 93, 94, 94, 97, 100, 101, 103, 109, 109, 110, 112, 114, 119, 121, 122, 128, 129, 131, 131, 138, 138, 138, 139, 140, 145, 149, 150, 151, 156, 164, 167, 173, 175, 176, 179, 182, 186, 192, 204, 205, 208, 209, 213, 213, 217, 226, 235, 250, 252, 254, 256, 257, 273, 281, 306, 308, 308, 309, 313, 315, 316, 317, 427, 427, 433, 448], "ζ = 1": [66, 66, 77, 77, 91, 91, 94, 94, 95, 95, 97, 97, 103, 103, 107, 107, 108, 108, 122, 122, 123, 123, 133, 133, 134, 134, 140, 140, 148, 148, 150, 150, 157, 157, 162, 162, 164, 164, 167, 167, 176, 176, 193, 193, 203, 203, 206, 206, 213, 213, 225, 225, 227, 227, 252, 252, 265, 265, 279, 279, 308, 308, 310, 310, 315, 315, 316, 316, 427, 427, 439, 439]}, "(ζ, ζ, ζ)": {"ζ = 0": [0, 0, 0, 82, 82, 82, 96, 96, 96, 101, 101, 102, 102, 115, 115, 115, 115, 115, 115, 127, 127, 127, 129, 129, 129, 131, 131, 131, 146, 146, 146, 152, 152, 152, 155, 157, 182, 182, 182, 186, 186, 186, 188, 188, 203, 203, 218, 218, 218, 244, 244, 244, 248, 248, 248, 252, 252, 252, 257, 273, 310, 310, 310, 310, 310, 310, 315, 315, 428, 428, 428, 456], "ζ = 1/4*": [41, 41, 69, 80, 80, 82, 95, 95, 100, 101, 101, 102, 102, 105, 105, 115, 115, 115, 115, 124, 124, 125, 128, 131, 131, 133, 135, 135, 142, 142, 143, 151, 152, 152, 155, 157, 178, 178, 181, 182, 182, 184, 187, 187, 203, 203, 215, 216, 216, 219, 235, 238, 238, 249, 249, 250, 256, 256, 268, 279, 307, 307, 310, 311, 311, 313, 316, 316, 428, 428, 431, 453], "ζ = 1/2": [68, 68, 73, 73, 82, 88, 92, 92, 95, 95, 102, 102, 104, 104, 114, 114, 115, 116, 116, 118, 118, 125, 129, 129, 135, 135, 135, 141, 143, 143, 143, 149, 157, 158, 158, 161, 164, 164, 176, 177, 179, 179, 182, 187, 187, 204, 204, 213, 213, 220, 227, 236, 236, 246, 246, 246, 259, 259, 270, 283, 304, 304, 311, 311, 311, 315, 317, 317, 427, 427, 434, 449]}}, "density_of_states": {"bin_width_cm-1": 25, "percent_of_modes": [0, 0, 2, 12, 14, 15, 10, 8, 9, 4, 6, 2, 11, 0, 0, 0, 0, 5, 0]}, "mean_frequency_cm-1": 189, "mean_frequency_by_element_cm-1": {"Ni": 205, "Zn": 136, "Si": 312}, "debye_temperature_of_the_mean_frequency_K": 362, "widest_gap_cm-1": 110, "branch_groups": [{"branches": 60, "range_cm-1": [0, 283], "kinetic_energy_percent": {"Zn": 59, "Ni": 36}}, {"branches": 8, "range_cm-1": [304, 317], "kinetic_energy_percent": {"Si": 71, "Ni": 23}}, {"branches": 4, "range_cm-1": [427, 456], "kinetic_energy_percent": {"Si": 87, "Ni": 13}}], "zero_point_energy_meV_per_atom": 35.1, "vibrational_free_energy_meV_per_atom": {"50 K": 35, "100 K": 32, "200 K": 15, "298 K": -13, "600 K": -140, "1000 K": -366}, "vibrational_entropy_J_per_K_mol_atoms": {"50 K": 2.6, "100 K": 9.8, "200 K": 22.4, "298 K": 31.2, "600 K": 47.9, "1000 K": 60.5}, "isochoric_heat_capacity_J_per_K_mol_atoms": {"50 K": 6.3, "100 K": 14.6, "200 K": 21.1, "298 K": 23.0, "600 K": 24.4, "1000 K": 24.8}, "isochoric_specific_heat_at_298_K_J_per_g_K": 0.404, "mean_on_site_force_constant_N_per_m": {"Ni": 162, "Zn": 83, "Si": 178}, "rms_displacement_along_one_axis_at_298_K_Å": {"Ni": 0.07, "Zn": 0.096, "Si": 0.075}, "rms_displacement_along_one_axis_at_0_K_Å": {"Ni": 0.04, "Zn": 0.047, "Si": 0.048}}, "structure": {"origin_choice": 2, "cell": {"a": 10.591}, "sites": [["Ni", "32e", 0.2113, 0.2113, 0.2113], ["Zn", "48f", 0.4377, 0.125, 0.125], ["Si", "16c", 0, 0, 0]], "relaxed_in": "r²SCAN", "starting_structure": "a calculated one from the Materials Project"}, "ground_state": {"method": "r²SCAN", "program": "dft", "energy_above_hull_meV_per_atom": 0, "magnetic_order": "none"}, "notes_on_the_results": {"notes": ["The zone's boundary is listed only where a wave doubles the cell. The softest mode there has 95% of its kinetic energy on Zn. Zn moves furthest."]}, "run_times": {"this_property": ["r²SCAN single point, 22 runs: from 16 s (24 atoms, 8×8×8 k-mesh) to 5.8 min (48 atoms, 256 k-points) on 16 vCPUs (AMD EPYC), summing to 94 min.", "phonopy, phonon spectrum and thermal properties from given force constants (24 atoms): 2 s on 4 vCPUs (AMD EPYC).", "phonopy, phonon density of states from given force constants (24 atoms): 2 s on 4 vCPUs (AMD EPYC).", "phonopy, phonon dispersion from given force constants (24 atoms): 2 s on 4 vCPUs (AMD EPYC).", "Together these used 25 vCPU-hours."]}}